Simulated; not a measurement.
{"formula": "Sc2Si2O7", "space_group": "C2/m", "property": "point defect", "of": {"defect": "Sc vacancy"}, "method": {"name": "HSE06 supercell at one k-point, with the atoms held where r²SCAN left them after a search in PBEsol, and corrected for its size", "program": "VASP 6.6.1, with our DFT code for the band gap and the permittivities, and pydefect 0.10.1 for the correction", "known_error": "This sort of defect wasn't checked systematically, but donors' levels deeper than 0.1 eV were 0.3 eV from measured ones on average, and anion vacancies' 0.5 eV; it binds localised holes less deeply than our study in r²SCAN, by up to 2 eV in the widest gaps."}, "notes": ["Charges from +3 to −3 were calculated, in a supercell of 88 atoms whose images lie 10.2 Å apart. There, at one mean-value k-point, away from Γ, VASP relaxed 61 defect structures with PBEsol, and then, with r²SCAN, the best at each charge that the defect held. A relaxation stops, often at its first step in the second functional, once it is predicted to gain under 4 meV more in the first or 8 meV in the second, and that gain is counted. One that runs out of steps may have up to 50 meV left. The size correction (after Kumagai and Oba) uses a static permittivity of 8.6 to 11.3 by axis.", "VASP then ran HSE06 on six of the defect's structures and on the perfect cell, with the atoms held. Those are the states that were stable in r²SCAN or might become so, and the hybrid hasn't tested any other charge. The valence-band top is the perfect cell's highest level, moved by r²SCAN's step from its k-point to the true top, and the gap of 6.4 eV is HSE06's by our DFT code.", "Only the nearest neighbours are listed, so longer bonds may be left out.", "The remaining notes are on the crystal's structure and ground state.", "The gap in r²SCAN is typically 20 to 30% too narrow, by our tests."], "caution": "Some of these results are doubtful; see the notes after them.", "structure": {"cell": {"a": 6.514, "b": 8.5, "c": 4.688, "beta": 102.81}, "sites": [["Sc", "4g", 0, 0.3097, 0], ["Si", "4i", 0.2239, 0, 0.408], ["O", "2c", 0, 0, 0.5], ["O", "4i", 0.3939, 0, 0.7204], ["O", "8j", 0.2359, 0.1575, 0.2131]], "relaxed_in": "r²SCAN", "starting_structure": "a measured one from the Crystallography Open Database"}, "values": {"host_band_gap_eV": 6.39, "stable_charges": null, "transition_levels": [{"charges": "+2/+1", "above_valence_band_eV": null, "below_conduction_band_eV": null}, {"charges": "+1/0", "above_valence_band_eV": null, "below_conduction_band_eV": null}, {"charges": "0/-2", "above_valence_band_eV": null, "below_conduction_band_eV": null}, {"charges": "-2/-3", "above_valence_band_eV": 2.14, "below_conduction_band_eV": 4.25}]}, "ground_state": {"method": "r²SCAN", "program": "our DFT code", "energy_above_hull_meV_per_atom": 0, "magnetic_order": "none"}, "notes_on_the_results": {"notes": ["As the Fermi level rises through the gap, the defect's charge seems to go from +2 to +1, then 0, then −2, then −3. (+2/+1) isn't settled, and came out 1.31 eV above the valence-band top and 5.08 eV below the conduction-band bottom. (+1/0) isn't settled, and came out 1.61 eV above the valence-band top and 4.78 eV below the conduction-band bottom. (0/−2) isn't settled: at a charge of −1, a further hole may well be held like the one before it, but this method can't show by how much. Whatever that state's energy, the charges 0 and −2 cross 1.82 eV above the valence-band top and 4.57 eV below the conduction-band bottom. The charge of 0 may not be stable at all, since the state at a charge of −1 may lie lower. (−2/−3) lies 2.14 eV above the valence-band top and 4.25 eV below the conduction-band bottom.", "Counting from the valence-band top, the study from r²SCAN's energies, in the same gap, has (+3/+2) at 0.37 eV; (+2/+1) at 1.35 eV; (+1/−2) unsettled at 1.44 eV; (−2/−3) at 2.74 eV. That study's energy at a charge of −2 isn't plain r²SCAN's, whose self-interaction tends to spread a carrier. The trapped hole's energy is taken from its orbital, as calculated in the same structure without that carrier. Not all of that study's levels are settled.", "At a charge of −3, its 6 nearest O (at first 2.09 to 2.19 Å away) move by 0.1 to 0.6 Å outwards. At a charge of −2, with one unpaired electron and 73% of the atoms' spin on one O, its 6 nearest O (at first 2.09 to 2.19 Å away) move by 0.1 to 0.6 Å outwards. At a charge of 0, with one unpaired electron and 70% of the atoms' spin on one O, one O atom nearby moves 1.5 Å, and then has 1 O at 1.37 Å, while 2 other O atoms move 0.8 Å away from the site. At a charge of +1, one O atom nearby moves 1.7 Å towards the site, and then has 2 O at 1.47 Å. At a charge of +2, with one unpaired electron and 79% of the atoms' spin on two O, one O atom nearby moves 2.2 Å, into the empty site, and then has 1 O at 1.23 Å, while one other O atom moves 1.6 Å towards the site.", "At a charge of +2, HSE06 leaves a force of 1.4 eV/Å, net of any in the perfect cell, on an atom, so that state might gain up to some tenths of an eV by relaxing. With self-interaction taken out, the study in r²SCAN traps a hole 2.74 eV from the valence-band top, at a charge of −2. Methods can differ by half an eV or more on such a carrier, even on one structure.", "At a charge of +3, +1 and −1 at least one starting structure didn't settle, or rearranged the whole cell, and is left out. At a charge of −1 or above, the vacancy's holes can bond the anions around it in many ways. So further starting structures brought those anions together, or moved one towards the empty site. The most promising new structures, if any, were also relaxed in r²SCAN, and count where it finds them clearly lower. A still lower one isn't ruled out.", "The study in r²SCAN has these doubts, which the hybrid hasn't tested. With the Fermi level at the valence-band top, Si on Sc's site and a distant vacancy of Si together cost 1.2 eV less, so there this vacancy may turn into such a pair.", "HSE06 often makes so wide a gap too narrow, by a few tenths of an eV or, in the widest, by over 2 eV, so levels may lie further from one edge or both than is given, and one just inside the true gap may be missed."]}, "run_times": {"this_property": ["Our DFT code, r²SCAN single point (11 atoms, 80 k-points): 6 s on 4 vCPUs (AMD EPYC).", "Our DFT code, HSE06 single point with band energies (11 atoms, 48 k-points, bands at 2 k-points): 16 s on 16 vCPUs (AMD EPYC).", "Our DFT code, r²SCAN single point with band energies (11 atoms, 144 k-points, bands at 4 k-points): 8 s on 4 vCPUs (AMD EPYC).", "Our DFT code, r²SCAN DFPT Γ-point phonons, permittivity and Born charges with their ground state (11 atoms, 80 k-points, further k-points of its own for the field's response): 67 s on 16 vCPUs (Intel Xeon).", "pydefect, finite-size charge corrections, 80 runs: 2 to 5 s each on 4 vCPUs, summing to 3.5 min.", "Its runs, timed or not, include those on the perfect crystal, and the semilocal search for the defect's structures."]}}